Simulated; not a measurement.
{"film": "amorphous MgAl₂O₄", "guest": "Ti", "charge": "0", "method": "Plane-wave PAW DFT in our DFT code, at Γ, in fixed periodic cells with one added atom of the guest. Many starts were proposed by a learned potential, and r²SCAN found every structure here, with a cutoff of 330 eV, coarse grids and a held total spin. Energies are single points at those structures, with a free spin and the program's search for lower electronic states, in r²SCAN, r²SCAN+rVV10 and PBEsol at 570 eV, and in HSE06 and DD-PBE0 at 510 eV. (The cutoffs are smooth, and the program's warnings quote their upper ends, 10% higher.) Another method may prefer another site, spin or path than r²SCAN's. DD-PBE0 is PBE0 with 1/ε∞ of exact exchange, here 0.36. A full shell with a wide gap was tested for a magnetic state only in r²SCAN. There is no spin–orbit coupling, and no thermal or zero-point term. A cell's highest filled and lowest empty Kohn–Sham levels are given where they lie at the guest, shifted for its images, which can put them outside the gap.", "cells": "The film is modelled by 6 periodic cells, with no surface, which were chosen from 8 for a low energy and a wide gap. First the learned potential PET-MAD-S 1.6 quenched them from the melt at a median rate of about 60 K/ps, with springs to keep hot anions from pairing. r²SCAN, in an earlier build of our DFT code, then aged each by keeping whichever of over 100 local disturbances lowered it, and r²SCAN+rVV10 relaxed it to zero stress. This record uses 2 of them.", "check_against_measurements": "This film and charge haven't been checked. In the method's main check, which it missed, singly charged ions' barriers in SiO₂ and As₂Se₃ were about a quarter too low. Six looser comparisons were from 56% too low to 31% too high, and four disputed or doubtful measurements were missed by factors of 2 to 9.", "known_errors": "Cells' barriers scatter by a median 21% of their mean. A missed chain leaves a barrier too high, and a missed site too low. Searched twice as hard from another seed, 11 barriers under 2.8 eV moved by a mean of 7% (37% at worst). Higher ones are usually too high: 11 moved by a mean of 12% (39% at worst), mostly downwards. The RPA, at r²SCAN's structures, differed from 113 full shells' barriers by a mean of 4%, and VASP's r²SCAN from 14 barriers by 1%. In cells four times as large, 9 barriers at charge +1 moved by a mean of 1.4%, and 3 other saddles weren't found again. Real films have rarer and deeper traps, and other defects, than a few small cells do.", "film_alone": {"atoms_in_a_cell": {"Al": 30, "Mg": 15, "O": 60}, "density_g_per_cm3": 3.11, "r²SCAN_permittivity_at_Γ_as_a_median_of_three_cells": {"static": 8.49, "optical": 2.79}, "gap_at_Γ_eV": {"r²SCAN": 4.29, "r²SCAN+rVV10": 4.22, "PBEsol": 3.54, "HSE06": 5.33, "DD-PBE0": 7.17}}, "definitions": "A cell's barrier is the highest top on the lowest chain of hops found that takes the guest from its lowest site to a site at least 10 Å away, and counts from the lowest site. The search, in r²SCAN, pulled the guest from the low sites in many directions, ran elastic bands between some of them, converged the saddles that mattered, and relaxed to both sides of each. The other methods were run only at the first site and r²SCAN's one or two highest tops, so they can miss their own highest. It's that atom's own barrier, with no field and no other defect. The charge is the whole cell's, and the barrier has no correction for its images. The film's strain energy is that of its atoms as they stand, with the guest taken away, over the untouched film. Its lasting change compares the last site with the first, each emptied and relaxed. Two of the film's atoms count as bonded up to 0.33 Å over their covalent radii's sum, unless both are Si, Ge, B or P and they share two or more N, O or C neighbours. A bond is listed as broken or made only if their distance also changes by over 0.5 Å, and a metal's contacts with metals, Si or Ge aren't listed.", "this_charge's_mean_energy_over_the_stablest_at_mid-gap_eV": {"r²SCAN": 3.52, "HSE06": 4.53}, "mean_barrier_eV": {"r²SCAN": 3.19, "r²SCAN+rVV10": 3.17, "PBEsol": 2.9, "HSE06": 3.14, "DD-PBE0": 3.22}, "methods_spread_percent_of_r²SCAN's": 10, "methods_agree_on_the_cells'_order": true, "rates": {"about": "log₁₀ of the rate a second of such a move, from each method's mean barrier, with an assumed prefactor of 10¹³ a second, no field, and the film and the charge unchanged. An error of 0.2 eV is 1.5 powers of ten at 400 °C.", "100 °C": {"r²SCAN": -30.1, "r²SCAN+rVV10": -29.8, "PBEsol": -26.2, "HSE06": -29.4, "DD-PBE0": -30.5, "r²SCAN's_slowest_and_fastest_cells": [-35.2, -24.8]}, "400 °C": {"r²SCAN": -10.9, "r²SCAN+rVV10": -10.7, "PBEsol": -8.7, "HSE06": -10.5, "DD-PBE0": -11.1, "r²SCAN's_slowest_and_fastest_cells": [-13.7, -8.0]}}, "by_cell": {"cell 1": {"search": "5 paths that a learned potential proposed, 207 pulls and 7 bands met 136 sites and 32 converged saddles, in 10,306 force calls, of which the last 4,863 gained little or nothing.", "barrier_eV": {"r²SCAN": 3.57, "r²SCAN+rVV10": 3.52, "PBEsol": 3.06, "HSE06": 3.67, "DD-PBE0": 3.91}, "r²SCAN": {"lowest_site": {"film's_bonds_changed": {"broken": {"Al–O": 2}, "made": {"Al–O": 2, "Mg–O": 2}}, "neighbours_Å": "O 1.86, O 2.10, O 2.15, O 2.17, O 2.50, Al 2.59, Al 2.64", "guest's_Bader_charge_e": 1.34, "cell's_moment_μB": 0.0, "guest's_Hirshfeld_moment_μB": 0.13, "highest_filled_level": {"over_the_film's_valence_edge_eV": 2.9, "share_on_the_guest": 0.49}, "lowest_empty_level": {"over_the_film's_valence_edge_eV": 4.3, "share_on_the_guest": 0.35}, "film's_strain_energy_eV": 8.32, "atoms_within_3.6_Å_of_the_guest_xyz": "O 1.76 -0.10 0.59; O -1.48 1.43 0.41; O -1.48 -0.36 -1.52; O 0.69 1.70 -1.17; O 1.30 -0.88 -1.95; Al 0.67 -2.48 0.34; Al -1.23 -1.32 1.93; Al 0.85 0.73 -2.62; Al -2.41 1.13 -1.18; Mg 2.27 1.80 0.33; Al -0.56 2.99 -0.37; O -2.25 -2.00 0.63; Al 2.83 -0.91 -0.88; Al -1.80 1.41 2.17; Mg 1.84 -0.32 2.57; O -0.38 -2.91 -1.21; O 0.52 3.01 1.07; Al -2.13 -2.17 -1.14; O 2.36 -2.49 -0.07; O -2.46 -0.14 2.57; O -1.64 2.60 -1.85"}, "highest_top": {"distance_from_the_lowest_site_Å": 8.4, "film's_bonds_changed_since_then": {"broken": {"Al–O": 2, "Mg–O": 6}, "made": {"Al–O": 4, "Mg–O": 2}}, "neighbours_Å": "O 1.75, O 2.08, O 2.26, O 2.32, Mg 2.53, Al 2.55, O 2.69", "guest's_Bader_charge_e": 1.4, "cell's_moment_μB": 0.0, "guest's_Hirshfeld_moment_μB": 0.31, "highest_filled_level": {"over_the_film's_valence_edge_eV": 3.3, "share_on_the_guest": 0.36}, "film's_strain_energy_eV": 11.06, "atoms_within_3.6_Å_of_the_guest_xyz": "O -0.96 0.53 -1.36; O -0.04 1.23 1.68; O 0.47 -1.95 -1.04; O 1.61 0.64 -1.54; Mg -0.74 -0.67 2.33; Al -1.18 -2.23 -0.40; O 1.12 -1.55 1.90; Al 1.03 -0.80 -2.45; Mg -0.20 2.49 -1.33; O 2.78 0.66 1.29; Al 2.79 -1.07 1.33; Al -1.20 2.58 1.72; Mg 1.69 1.77 2.46; Al -3.20 -0.92 1.11; O -0.55 -0.98 -3.35; Al -1.54 0.71 -3.15"}, "hops": [{"top_eV": 3.15, "neighbours_at_the_top_Å": "O 1.81, O 2.00, O 2.09, O 2.12, O 2.52, O 2.62, Mg 2.62, O 2.65", "next_site_eV": 1.37, "neighbours_there_Å": "O 1.95, O 1.98, O 1.98, O 2.02", "guest_moves_Å": 4.5, "film's_largest_move_Å": 0.9}, {"top_eV": 2.98, "neighbours_at_the_top_Å": "O 1.91, O 2.07, O 2.16, O 2.20, O 2.33, Al 2.40, O 2.65", "next_site_eV": 2.9, "neighbours_there_Å": "O 1.82, O 1.83, O 2.01, O 2.18, Al 2.47", "guest_moves_Å": 2.6, "film's_largest_move_Å": 1.0, "lesser_sites_passed": 1}, {"top_eV": 3.33, "neighbours_at_the_top_Å": "O 1.80, O 1.80, O 1.95, Al 2.54, O 2.58", "next_site_eV": 2.38, "neighbours_there_Å": "O 1.80, O 1.80, O 2.08, O 2.10, Al 2.58, O 2.77", "guest_moves_Å": 1.2, "film's_largest_move_Å": 1.5}, {"top_eV": 2.72, "neighbours_at_the_top_Å": "O 1.80, O 1.86, O 2.00, O 2.08, O 2.85", "next_site_eV": 2.37, "neighbours_there_Å": "O 1.86, O 1.87, O 2.03, O 2.07, O 2.81", "guest_moves_Å": 0.1, "film's_largest_move_Å": 1.4}, {"top_eV": 3.57, "neighbours_at_the_top_Å": "O 1.75, O 2.08, O 2.26, O 2.32, Mg 2.53, Al 2.55, O 2.69", "next_site_eV": 2.2, "neighbours_there_Å": "O 1.83, O 2.02, O 2.15, O 2.26, Al 2.68, Al 2.92", "guest_moves_Å": 2.6, "film's_largest_move_Å": 0.8, "lesser_sites_passed": 2}], "film's_bonds_changed_at_the_end": {"broken": {"Al–O": 1, "Mg–O": 4}, "made": {"Al–O": 2, "Mg–O": 1}}, "lasting_change_in_the_film_eV": 0.0}}, "cell 2": {"search": "16 paths that a learned potential proposed, 415 pulls and 9 bands met 185 sites and 74 converged saddles, in 15,591 force calls, of which the last 4,619 gained little or nothing.", "barrier_eV": {"r²SCAN": 2.8, "r²SCAN+rVV10": 2.82, "PBEsol": 2.75, "HSE06": 2.61, "DD-PBE0": 2.54}, "r²SCAN": {"lowest_site": {"film's_bonds_changed": {"broken": {"Al–O": 2, "Mg–O": 4}, "made": {"Mg–O": 5}}, "neighbours_Å": "O 1.96, O 2.22, O 2.27, O 2.29, O 2.51", "cell's_moment_μB": 2.0, "guest's_Hirshfeld_moment_μB": 1.6, "highest_filled_level": {"over_the_film's_valence_edge_eV": 3.67, "share_on_the_guest": 0.75}, "film's_strain_energy_eV": 5.72, "atoms_within_3.6_Å_of_the_guest_xyz": "O -0.13 -1.56 -1.17; O -0.24 0.55 2.14; O 0.85 2.02 -0.59; O 2.16 -0.23 0.73; O -2.05 0.06 -1.44; Al -0.48 -2.72 0.27; Al -1.83 1.27 1.76; Mg 1.71 0.91 2.27; Al -0.46 -1.15 2.79; O 0.28 0.59 -3.06; Al -1.35 1.11 -2.63; Al -1.86 -1.72 -1.90; Mg 1.99 -2.14 1.24; Mg 0.79 -1.48 -2.91; O -3.08 0.10 1.38; O 2.72 -0.50 -2.06; O -1.80 2.78 0.97; Mg 1.98 1.45 -2.44; Al 3.43 -0.04 -0.49"}, "highest_top": {"distance_from_the_lowest_site_Å": 6.5, "film's_bonds_changed_since_then": {"broken": {"Al–O": 3, "Mg–O": 11}, "made": {"Al–O": 3, "Mg–O": 9}}, "neighbours_Å": "O 1.91, O 1.92, O 2.02, Mg 2.74, O 2.85", "guest's_Bader_charge_e": 1.46, "cell's_moment_μB": 2.0, "guest's_Hirshfeld_moment_μB": 1.59, "highest_filled_level": {"over_the_film's_valence_edge_eV": 3.23, "share_on_the_guest": 0.82}, "film's_strain_energy_eV": 9.19, "atoms_within_3.6_Å_of_the_guest_xyz": "O 1.36 -0.14 1.34; O -1.53 -1.12 -0.24; O 0.02 1.61 -1.23; Mg 0.39 -0.37 -2.69; O 2.16 -0.42 -1.82; Al -1.17 -2.43 0.96; Al 0.80 2.85 -0.24; Al -2.91 -0.35 -1.10; O -0.63 -1.80 2.51; Al 0.97 -1.07 2.84; O 0.30 -3.16 0.33; Al 2.69 1.03 1.42; O -2.71 1.39 -1.14; O -0.08 2.98 1.33; Al -1.36 1.91 -2.36; O 2.38 2.30 0.29; O -1.44 0.21 -3.10"}, "hops": [{"top_eV": 1.5, "neighbours_at_the_top_Å": "O 2.02, O 2.15, O 2.19, O 2.38, Al 2.55", "next_site_eV": 0.84, "neighbours_there_Å": "O 2.08, O 2.12, O 2.14, O 2.15, Al 2.54", "guest_moves_Å": 1.2, "film's_largest_move_Å": 1.9, "lesser_sites_passed": 1}, {"top_eV": 2.63, "neighbours_at_the_top_Å": "O 2.06, O 2.07, O 2.26, O 2.35, Al 2.40, O 2.49, Al 2.59", "next_site_eV": 1.29, "neighbours_there_Å": "O 2.11, O 2.12, O 2.16, O 2.24, Al 2.52, O 2.56", "guest_moves_Å": 3.5, "film's_largest_move_Å": 0.7}, {"top_eV": 2.74, "neighbours_at_the_top_Å": "O 2.02, O 2.10, O 2.11, O 2.38, O 2.44", "next_site_eV": 0.87, "neighbours_there_Å": "O 2.12, O 2.14, O 2.19, O 2.24, O 2.29", "guest_moves_Å": 5.1, "film's_largest_move_Å": 1.3, "lesser_sites_passed": 4}, {"top_eV": 1.79, "neighbours_at_the_top_Å": "O 2.13, O 2.13, O 2.20, O 2.54, O 2.60, Mg 2.81", "next_site_eV": 1.11, "neighbours_there_Å": "O 2.07, O 2.15, O 2.15, O 2.20, O 2.37", "guest_moves_Å": 0.2, "film's_largest_move_Å": 0.8, "lesser_sites_passed": 2}, {"top_eV": 2.8, "neighbours_at_the_top_Å": "O 1.91, O 1.92, O 2.02, Mg 2.74, O 2.85", "next_site_eV": 0.83, "neighbours_there_Å": "O 1.99, O 2.05, O 2.14, O 2.24", "guest_moves_Å": 4.1, "film's_largest_move_Å": 0.8, "lesser_sites_passed": 3}, {"top_eV": 1.67, "neighbours_at_the_top_Å": "O 2.02, O 2.11, O 2.13, O 2.32, Al 2.54", "next_site_eV": 0.46, "neighbours_there_Å": "O 1.97, O 2.21, O 2.21, O 2.32, O 2.33, O 2.85", "guest_moves_Å": 1.5, "film's_largest_move_Å": 2.1, "lesser_sites_passed": 1}], "film's_bonds_changed_at_the_end": {"broken": {"Al–O": 3, "Mg–O": 2}, "made": {"Al–O": 1, "Mg–O": 3}}, "lasting_change_in_the_film_eV": 0.47}}}, "doubts": ["Some of these results are doubtful; see the notes after them."], "notes_on_the_results": {"doubts": ["At the highest top in cell 1, the state in HSE06 and DD-PBE0 has opposite spins on different atoms, but the structure was found without spin.", "At the lowest site in cell 2, in r²SCAN, r²SCAN+rVV10, PBEsol and HSE06, an electron lies in the film, away from the guest.", "At the highest top in cell 2, in r²SCAN, r²SCAN+rVV10, PBEsol and HSE06, an electron lies in the film, away from the guest."]}, "run_times": ["further relaxations at one charge, in r²SCAN at the searches' cutoff, in our DFT code, 2 runs (106 atoms): 95 to 123 s each on one H100.", "a stretch of the search for hops, in r²SCAN at the searches' cutoff, in our DFT code, 4 runs (106 atoms): 334 to 2,457 s each on one H100.", "searches for saddles and their ends with a learned potential, and not DFT, 4 runs (106 atoms): 495 to 781 s each on one shared H100.", "saddles from proposed paths, in r²SCAN at the searches' cutoff, in our DFT code, 2 runs (106 atoms): 239 to 568 s each on one H100.", "single points in r²SCAN, with the search for lower states, in our DFT code, 8 runs (105 to 106 atoms): 104 to 1,216 s each on 8 vCPUs (AMD EPYC 9755).", "single points in r²SCAN, then r²SCAN+rVV10, then PBEsol, with the search for lower states, in our DFT code, 5 runs (106 atoms): 149 to 406 s each on 8 vCPUs (AMD EPYC 9755).", "single points in HSE06, then DD-PBE0, with the search for lower states, in our DFT code, 5 runs (106 atoms): 29 to 50 s each on one H100.", "relaxations of the film with the guest taken out, in r²SCAN at the searches' cutoff, in our DFT code, 2 runs (105 atoms): 234 to 465 s each on 4 vCPUs (AMD EPYC 9755)."]}